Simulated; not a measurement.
{"series": "Capture at the levels of v_O in monoclinic HfO₂", "what_changes": "the charge", "about": "These values are gathered from the members' own records, and the series may have further members that aren't given here. A pair of members is compared in the methods that have both. The methods disagree on it if two put it in opposite orders, each by more than any stated margin, and it's otherwise too close to tell if one is within that margin. Signs are counted likewise. A percentage is null where the mean size is within the margin. Agreement between methods doesn't show that they're right.", "quantities": [{"quantity": "the level above the valence band, in eV", "methods_and_checks": ["DFT, in supercells of 120 to 224 sites, with the screened hybrid HSE06, r²SCAN with 1/ε∞ of exact exchange (DD-r²SCAN), the middle-range hybrid HISS and plain r²SCAN. Each has its own band edges and its own curves, along the line between the two charges' minima. A small v is a vacancy. HSE06's levels passed their lab check, missing 55 measured ones, mostly in Si, Ge and GaN, by 0.13 eV on average (10% of the gap), while HISS's and r²SCAN's failed it. HSE06's differences within a host missed by 0.14 eV, nearly their own mean size, its only three in oxides were about 0.4 eV too shallow, and no gate oxide or silicon nitride was checked."], "members": [{"member": "(+2/+1)", "note": "It lies on site 2 of O's 2 kinds (3 Hf at a mean 2.08 Å in the crystal).", "HSE06": 3.65, "DD-r²SCAN": 4.06, "HISS": 4.25, "r²SCAN": 2.85}, {"member": "(0/-1)", "note": "It lies on site 1 of O's 2 kinds (4 Hf at a mean 2.20 Å in the crystal).", "HSE06": 5.34, "DD-r²SCAN": 5.82, "HISS": 6.07, "r²SCAN": 4.47}, {"member": "(-1/-2)", "note": "It lies on site 1 of O's 2 kinds (4 Hf at a mean 2.20 Å in the crystal). Its own record has further notes. It's outside the gap in r²SCAN.", "HSE06": 5.66, "DD-r²SCAN": 6.16, "HISS": 6.43, "r²SCAN": 4.76}], "agreement": {"margin": 0.03, "all methods": {"on_each_member's_sign": {"agree": 3, "disagree": 0}, "on_each_pair's_order": {"agree": 3, "disagree": 0}}, "DD-r²SCAN against HSE06": {"on_each_member's_sign": {"agree": 3, "disagree": 0}, "on_each_pair's_order": {"agree": 3, "disagree": 0}, "mean_difference": 0.463, "mean_absolute_difference_as_percent_of_the_mean_size": 9.5, "mean_absolute_difference_in_changes_between_members_as_percent_of_their_mean_size": 4.5}, "HISS against HSE06": {"on_each_member's_sign": {"agree": 3, "disagree": 0}, "on_each_pair's_order": {"agree": 3, "disagree": 0}, "mean_difference": 0.7, "mean_absolute_difference_as_percent_of_the_mean_size": 14.3, "mean_absolute_difference_in_changes_between_members_as_percent_of_their_mean_size": 8.5}, "r²SCAN against HSE06": {"on_each_member's_sign": {"agree": 3, "disagree": 0}, "on_each_pair's_order": {"agree": 3, "disagree": 0}, "mean_difference": -0.857, "mean_absolute_difference_as_percent_of_the_mean_size": 17.5, "mean_absolute_difference_in_changes_between_members_as_percent_of_their_mean_size": 5.0}}}, {"quantity": "the mean of the two charges' relaxation energies, in eV", "methods_and_checks": ["DFT, in supercells of 120 to 224 sites, with the screened hybrid HSE06, r²SCAN with 1/ε∞ of exact exchange (DD-r²SCAN), the middle-range hybrid HISS and plain r²SCAN. Each has its own band edges and its own curves, along the line between the two charges' minima. A small v is a vacancy. These missed their lab check: 20 in HSE06, mostly in GaN, were too large by 0.17 eV on average (53% of their mean), as an offset and not a factor, though changes within a host were good to 28%."], "members": [{"member": "(+2/+1)", "note": "It lies on site 2 of O's 2 kinds (3 Hf at a mean 2.08 Å in the crystal).", "HSE06": 1.26, "DD-r²SCAN": 1.3, "HISS": 1.35, "r²SCAN": 1.19}, {"member": "(0/-1)", "note": "It lies on site 1 of O's 2 kinds (4 Hf at a mean 2.20 Å in the crystal). HSE06's and r²SCAN's rest on an extended curve.", "HSE06": 0.75, "DD-r²SCAN": 0.8, "HISS": 0.82, "r²SCAN": 0.68}, {"member": "(-1/-2)", "note": "It lies on site 1 of O's 2 kinds (4 Hf at a mean 2.20 Å in the crystal). Its own record has further notes. HSE06's, DD-r²SCAN's, HISS's and r²SCAN's rest on an extended curve.", "HSE06": 0.68, "DD-r²SCAN": 0.73, "HISS": 0.75, "r²SCAN": 0.57}], "agreement": {"margin": 0.03, "all methods": {"on_each_member's_sign": {"agree": 3, "disagree": 0}, "on_each_pair's_order": {"agree": 3, "disagree": 0}}, "DD-r²SCAN against HSE06": {"on_each_member's_sign": {"agree": 3, "disagree": 0}, "on_each_pair's_order": {"agree": 3, "disagree": 0}, "mean_difference": 0.0467, "mean_absolute_difference_as_percent_of_the_mean_size": 5.2, "mean_absolute_difference_in_changes_between_members_as_percent_of_their_mean_size": 1.7}, "HISS against HSE06": {"on_each_member's_sign": {"agree": 3, "disagree": 0}, "on_each_pair's_order": {"agree": 3, "disagree": 0}, "mean_difference": 0.0767, "mean_absolute_difference_as_percent_of_the_mean_size": 8.6, "mean_absolute_difference_in_changes_between_members_as_percent_of_their_mean_size": 3.4}, "r²SCAN against HSE06": {"on_each_member's_sign": {"agree": 3, "disagree": 0}, "on_each_pair's_order": {"agree": 3, "disagree": 0}, "mean_difference": -0.0833, "mean_absolute_difference_as_percent_of_the_mean_size": 9.3, "mean_absolute_difference_in_changes_between_members_as_percent_of_their_mean_size": 6.9}}}, {"quantity": "the classical barrier to capturing an electron, in eV, where the level is in the gap and the curves give one under 2.5", "methods_and_checks": ["DFT, in supercells of 120 to 224 sites, with the screened hybrid HSE06, r²SCAN with 1/ε∞ of exact exchange (DD-r²SCAN), the middle-range hybrid HISS and plain r²SCAN. Each has its own band edges and its own curves, along the line between the two charges' minima. A small v is a vacancy. These missed their lab check: half of 16 in HSE06 were 0.12 to 2.3 eV where the measured activation energy is under 0.09, so a high one doesn't show that the real capture is slow."], "members": [{"member": "(+2/+1)", "note": "It lies on site 2 of O's 2 kinds (3 Hf at a mean 2.08 Å in the crystal). DD-r²SCAN's and r²SCAN's rest on an extended curve.", "r²SCAN": 0.07}, {"member": "(0/-1)", "note": "It lies on site 1 of O's 2 kinds (4 Hf at a mean 2.20 Å in the crystal). HSE06's and r²SCAN's rest on an extended curve.", "HSE06": 0.04, "DD-r²SCAN": 0.0, "HISS": 0.03}, {"member": "(-1/-2)", "note": "It lies on site 1 of O's 2 kinds (4 Hf at a mean 2.20 Å in the crystal). Its own record has further notes. HSE06's and DD-r²SCAN's rest on an extended curve.", "DD-r²SCAN": 0.03}]}]}